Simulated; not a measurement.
{"formula": "LiHg2IO6", "space_group": "R-3", "property": "refractive index and optical absorption", "method": {"name": "r²SCAN by independent particles, moved to HSE06's gap, without excitons, local fields, phonons or spin–orbit coupling", "program": "dft", "known_error": "In our tests on 54 crystals with direct gaps over 1.2 eV, it missed the refractive index measured below the gap by 3% on average, while Abbe numbers were about a quarter too high, and absorption near the edge was often only half the measured."}, "notes": ["If p, d or f levels of Hg and I form a band edge, spin–orbit coupling mixes them, which can brighten a weak or forbidden transition, though not one that parity forbids, and can shrink the spread between polarisations.", "The onsets share the error of HSE06's gap. In our tests on 150 semiconductors to which it gave 1 to 4 eV, HSE06 missed the measured gap by 0.3 eV on average, and was up to about 1 eV too narrow in ionic ones.", "The remaining notes are on the crystal's structure and ground state.", "The gap in r²SCAN is typically 20 to 30% too narrow, by our tests."], "caution": "Some of these results are doubtful; see the notes after them.", "structure": {"cell": {"a": 5.523, "c": 13.761}, "sites": [["Li", "3a", 0, 0, 0], ["Hg", "6c", 0, 0, 0.2506], ["I", "3b", 0, 0, 0.5], ["O", "18f", 0.0301, 0.418, 0.2462]], "relaxed_in": "r²SCAN", "starting_structure": "a calculated one from the Alexandria database"}, "values": {"refractive_index_at_long_wavelengths": 2.12, "electronic_permittivity": 4.49, "refractive_index_at_589_nm": 2.2, "refractive_index_at_589_nm_by_polarisation": {"across c": 2.23, "along c": 2.12}, "birefringence_at_long_wavelengths": 0.098, "birefringence_at_589_nm": 0.115, "abbe_number": null, "onset_of_direct_absorption_at_1_per_μm_eV": 3.25, "onset_above_band_gap_eV": 1.07, "onset_of_direct_absorption_at_10_per_μm_eV": 3.6, "direct_absorption_at_589_nm_per_μm": 0, "efficiency_of_an_ideal_solar_cell_0.5_μm_thick_by_direct_absorption_percent": 3.2}, "ground_state": {"method": "r²SCAN", "program": "dft", "energy_above_hull_meV_per_atom": 0, "magnetic_order": "none"}, "notes_on_the_results": {"notes": ["Every transition is moved up by 1.04 eV, which makes the least direct gap 2.18 eV, as in HSE06. That is also its band gap.", "The transition across r²SCAN's least direct gap, at Γ, is forbidden or nearly so: its Kane energy 2|p|²/m is under 0.01 eV. The first transition at that point whose mean Kane energy is 1 eV or more lies 1.07 eV higher.", "Direct absorption that is under 1 per μm, but can still matter in a thick piece, begins at the least direct gap of 2.18 eV.", "Some polarisation reaches 1 per μm at 3.24 eV, and at 3.36 eV all of them do, a spread of 0.12 eV. By axis, it is first reached at 3.24 eV across c and 3.36 eV along c.", "Up to 9 eV, the mean ε₂, smoothed by 0.1 eV, has peaks of 3.8 at 5.7 eV and 1.9 at 8.1 eV.", "The mean index rises by 0.0708 from 656 to 486 nm, for an Abbe number of 16.9, which doesn't count, since the crystal absorbs at or near those wavelengths.", "Sunlight (AM1.5G) offers 10.9 mA/cm² above the band gap of 2.18 eV, of which a film 500 nm thick on a mirror, with no reflection at its front, absorbs 1.9. With only the radiative loss of a perfect absorber with that gap, a film's efficiency would be 3.2%.", "Spin–orbit coupling, which is left out, narrows the least direct gap by 0.08 eV, and may move the onsets by as much. The absorption at 589 nm could then be much stronger."]}, "run_times": {"this_property": ["HSE06 single point with band energies (10 atoms, 5×5×5 k-mesh, bands at 3 k-points): 25 s on 16 vCPUs (Intel Xeon).", "r²SCAN single point with independent-particle optics (10 atoms, 5×5×5 k-mesh, 76 bands, k·p interpolation between the k-points): 48 s on 4 vCPUs (Intel Xeon).", "r²SCAN single point with independent-particle optics (10 atoms, 5×5×5 k-mesh, 1 k-point for the optics, 14 empty bands): 14 s on 4 vCPUs (Intel Xeon).", "Together these used 11 vCPU-minutes."]}}